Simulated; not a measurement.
{"formula": "TiFePtGa", "space_group": "F-43m", "property": "magnetic ground state among collinear orders", "method": {"name": "r²SCAN", "program": "dft", "known_error": "On metals of V to Ni other than oxides and halides in our tests, it told rightly whether a magnet has a net moment or is an antiferromagnet in 82 of 96, made strong magnets' net moments 14% too large on average, and gave moments to 13 of 22 that have no magnetic order. Its competing phases and elements may have used any of our builds. Put on one zero, their energies agreed within 0.13 meV per atom in nine of ten, but about one magnetic run in fifty ended in another state."}, "notes": ["The moments are spins alone, and a site's is that within a sphere whose radius is about 0.4 of its atom's shortest bond.", "The values with spin–orbit coupling rest on a further run, with no atom moved and the spins started along c. All the others leave it out.", "r²SCAN puts the magnetic metals Cr, Fe and Co too low in energy beside many of their compounds, so one that has been made can seem unstable, most of all where that element is among its competing phases.", "Plain r²SCAN's moments in the antiferromagnetic metals that we tested were about right where the measured ones are large, but 1 to 2 μB too high where those are about 2 μB or less. Plain r²SCAN also gives moments, small or large, to many metals that have no magnetic order."], "caution": "Some of these results are doubtful; see the notes after them.", "structure": {"cell": {"a": 6.073}, "sites": [["Ti", "4a", 0, 0, 0], ["Fe", "4c", 0.25, 0.25, 0.25], ["Pt", "4d", 0.75, 0.75, 0.75], ["Ga", "4b", 0.5, 0.5, 0.5]], "relaxed_in": "r²SCAN", "starting_structure": "a calculated one from the Open Quantum Materials Database"}, "values": {"magnetic_order": "antiferromagnetic", "kind_of_order_is_decided_in_this_method": true, "net_moment_μB_per_formula_unit": 0.0, "site_moments_μB": {"Fe": [2.19, -2.19], "Pt": [0.07, -0.07]}, "with_spin_orbit": {"sizes_of_spin_moments_μB": {"Fe": 2.2}}, "without_it_on_the_same_k_points": {"sizes_of_spin_moments_μB": {"Fe": 2.2}}, "list_of_orders": [{"order": "the ground state's order (spins opposed in 2/3 of the Fe–Fe pairs at 4.30 Å and none at 6.07 Å)", "energy_meV_per_magnetic_atom": -124}, {"order": "spins opposed in 2/3 of the Fe–Fe pairs at 4.30 Å and 1/3 at 6.07 Å", "energy_meV_per_magnetic_atom": -80}, {"order": "parallel spins", "energy_meV_per_magnetic_atom": 0}, {"order": "spins opposed in half of the Fe–Fe pairs at 4.30 Å and all at 6.07 Å", "energy_meV_per_magnetic_atom": 44}]}, "ground_state": {"method": "r²SCAN", "program": "dft", "energy_above_hull_meV_per_atom": 61}, "notes_on_the_results": {"notes": ["By their coarse meshes of k-points, the list's energies can be several meV off.", "Spins are opposed in 2/3 of the Fe–Fe pairs at 4.29 Å and in none at 6.07 Å. The spins form alternating (100) layers, 3.0 Å apart.", "This is the lowest state found from nine collinear starts. The list's distances and energies, per Fe, are from rougher runs with fewer k-points, on the structure relaxed from parallel spins. With the two compared states relaxed and with the full k-points, this state lies 123 meV per Fe below parallel spins. The list leaves out the state without moments, which lies at +580.", "In its magnetic order, a distortion strains the crystal by up to 0.5%, which is averaged out in the structure that is given."]}}